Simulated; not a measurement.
{"film": "amorphous In–Zn oxide (In:Zn = 5:1)", "defect": "one added O", "series": "Added O atoms in amorphous In–Zn oxide (In:Zn = 5:1), from site to site", "method": "Plane-wave PAW DFT in our DFT code, at the one k-point (¼, ¼, ¼) and at the film's own fixed lattice. r²SCAN found the structures, with the middle of a smooth cutoff at 330 eV in the searches and then at 540 eV. HSE06, DD-PBE0 and HISS are single points at those structures, at 510 eV. DD-PBE0 has 1/ε∞ = 0.244 of exact exchange, by the film's calculated ε∞, and HISS is a double range-separated hybrid. An even number of electrons was relaxed without spin, and then tested for a lower magnetic state in r²SCAN, but in the hybrids only at a peroxide's saddles with a narrow gap. \"HSE06, relaxed\" is no single point, but has each structure converged again in HSE06. At each charge DFT relaxed starting structures about the site. Where a first round of those gave a form of the wanted sort, with an even number of electrons, a learned potential proposed more. The lowest form of that sort was taken, which needn't be the lowest in the cell. Where hops were searched, it then settled, step by step, into any lower minimum that it reaches with its charge kept, either over less than 0.2 eV or, if that minimum is no hop away, by a way no higher than its lowest hop. The film wasn't annealed about it. At −2 the added O is an oxide ion like the rest, and is taken to be the one that is left over when all O are matched to the perfect film's sites by the least movement. At 0 two O are bonded, as a peroxide. The first starts lay within about 3.5 Å of the chosen O, and were followed wherever they relaxed to. The charge −1, which has one hole within 4.2 Å of the added O, was searched from their forms. A single hole counts as trapped if two atoms have at least 0.45 of its spin in r²SCAN, by Hirshfeld's moments. r²SCAN tends to spread a hole, and to distort the film too little about it. It may find none where a hybrid would, and the hybrids' single points may bind one too weakly. That, or a missed form, would make the correlation energy U too low. So a hole was also relaxed in HSE06 directly, with the metals pushed back from one O near the defect, and the spin set there. It began from r²SCAN's lowest minimum, or from the form with no hole, and r²SCAN's starts may include its result. In \"HSE06, relaxed\", levels and comparisons between sites take the lower of the two forms, unless that hole went over 4.2 Å away. Where it's over 0.1 eV the lower, those comparisons leave out the other methods' values that involve this charge, as a film's means always do. They leave out those values in every method where HSE06's hole didn't stay at the defect, and r²SCAN's lies over 0.2 eV above one that spread or went elsewhere. A formation energy has the Fermi level at the same method's conduction edge, counts O from ½O₂ at rest, and has Kumagai and Oba's correction for a charge's images. A level (q/q′) is the Fermi level at which those charges' lowest forms tie. Unless they say otherwise, levels are counted from the same method's conduction edge in the perfect cell, with its atoms at rest, so a positive one is in the band. The valence edge is that cell's highest filled level, and a level under it means that the holes would rather be in the band. Two charges' forms may lie at different places, and what is calculated from both then includes the energy of that move. The edges are from a 2×2×2 mesh through Γ. Electrons that spread over more than a quarter of the atoms are the band's, and give no value. Atoms' charges and spins, lengths and harmonic wavenumbers are r²SCAN's, the last with all but the defect's own atoms held. A free energy adds the ideal gases, those atoms' modes and an O₂'s spin states, less the chosen O's three modes for each O of the film that those atoms include or replace, and no other change in the film's vibrations or edges. To see whether the glass itself had relaxed, each of r²SCAN's forms was undone and relaxed, which can miss a gain. A form one hop away wasn't, and may include one. It's the end of a hop that was recorded, and others may end lower. In, Ga and Zn count as bonded to O, F or N within 2.65, 2.35 and 2.5 Å, and to Cl within 0.35 more. Two anions are bonded within 2.1 Å, or 2.3 with Cl. A metal's count of O leaves out an added O₂. Its bond to O is broken or made if it passes that length by 0.15 Å on both sides. Coordinates are in Å from the middle of the defect's anions, or from the O that has most of a lone hole, as are a form's distances to the chosen site and to other forms. The film's change leaves out any atom that is added or taken out, with its bonds.", "film's_making": "The film is modelled by 7 cubic, periodic and stoichiometric cells of 174 atoms, with no surface and no hydrogen of their own. A learned potential cooled each from a melt, at 30 K/ps from 1,900 to 700 K, at no pressure. Most compositions were cooled more slowly, but those like this one then tend to crystallise. 1 more of this film's cells was dropped for beginning to crystallise. r²SCAN relaxed the cells to zero pressure, though a cube keeps a shear stress of about 1 GPa, and aged them: it put a vacancy (neutral, and +2) or a proton at each O, or a hydride beside each metal atom, relaxed, undid that and relaxed again, and kept any form that was over 0.04 eV lower with no O–O or metal–metal bond. A wider search can still find lower ones. A sputtered or ALD film isn't made so, and its structure may differ.", "known_errors": "At 30 sites of ten such defects in three compositions, r²SCAN's search was repeated with up to twice the starts and other random shakes. Of their 55 forms, 51 kept their energy within 0.05 eV. The other four differed by 0.3 to 0.5 eV (20 to 35% of r²SCAN's mean gap), two each way, so a search can miss a lower form. In cells four times as large, relaxed again in r²SCAN at the lower cutoff and with no new search, 55 formation energies moved by 0.13 eV, and 39 levels by 0.12 (root mean squares; both about 9% of that gap). Those of charged added O, of two holes and of two trapped electrons moved by up to 0.5. At the same structures, 16 r²SCAN levels differed in VASP by 0.04 eV, and 47 formation energies by 0.08 (root mean squares; 3 and 6% of that gap). From each method's conduction edge, 27 two-electron levels of added O, and of N, F or Cl in an O's place, lay on average 0.60 eV higher in r²SCAN than in the RPA with G₀W₀'s edge, and 0.42 higher in HSE06 (20 and 14% of G₀W₀'s gap). DD-PBE0's and HISS's differed from the RPA's by 2 and 4% of it (root mean squares).", "lab_check": "No energy or level of this defect in an amorphous film was compared with a measurement, so those and their trends with composition are unchecked. We found no sound measured energy of a peroxide of In, Ga or Zn. In crystals, the enthalpies of making Li₂O₂, SrO₂ and BaO₂ from their metals' oxides and O₂ were compared with measured ones, at 298 K and with r²SCAN's harmonic modes. HSE06's were too high by 0.29 eV for each added O (a root mean square; 49% of their size), which misses our bar of 0.2 eV, DD-PBE0's by 49%, HISS's by 41% and r²SCAN's by 27%. HSE06's changes between metals were off by 17% of the measured changes, within our bar of 50%. HSE06's gap of amorphous InGaZnO₄ is 21% under measured ones, and DD-PBE0's and HISS's are 8 to 9% over.", "cell": {"atoms": "In60 Zn12 O102", "side_Å": 13.24, "film's_density_g/cm³": 6.63}, "site": "cell 3, site 164, an O that was chosen at random, apart from its cell's others", "cell's_gap_eV": {"r²SCAN": 0.94, "HSE06": 1.91, "DD-PBE0": 2.54, "HISS": 2.8, "HSE06, relaxed": 2.0}, "calculated_static_permittivity_in_the_correction": 15.4, "charges": [{"charge": "0", "starting_structures": "57", "it_is": "a peroxide ion", "bonds": ["O–O at 1.469 Å"], "its_anions": [{"atom": "O", "its_metals_(and_how_many_O_each_has)": "In at 2.19 Å (6 O), In at 2.20 Å (6 O), In at 2.64 Å (6 O)", "Bader_charge_e": -0.73}, {"atom": "O", "its_metals_(and_how_many_O_each_has)": "In at 2.13 Å (5 O), In at 2.29 Å (6 O)", "Bader_charge_e": -0.67}], "from_the_chosen_site_Å": 2.8, "film's_change": {"furthest_move": "O by 1.35 Å", "move_over_0.5_Å": "8 O and 4 In", "bonds_broken": "8 In–O and 1 Zn–O", "bonds_made": "9 In–O"}, "atoms_within_3.5_Å_xyz": "O -0.20 -0.22 -0.67; O 0.20 0.22 0.67; In 1.62 -0.50 -1.86; In -1.40 0.24 2.08; In -1.19 -2.18 -0.72; O 2.34 1.20 -0.51; In 2.36 -0.29 1.24; O -1.99 -1.64 1.20; O 2.68 -1.74 -0.28; O 1.28 0.28 2.97; In -1.37 0.56 -2.91; O 0.42 -2.40 -2.21; O -2.25 1.96 -1.56; O 0.72 0.94 -3.16; O -2.60 -0.96 -1.94; O -2.93 1.37 1.19", "its_own_atoms'_wavenumbers_cm⁻¹": [877, 542, 421, 334, 271, 183], "formation_energy_eV": {"r²SCAN": 0.55, "HSE06": 0.72, "DD-PBE0": 0.71, "HISS": 0.56, "HSE06, relaxed": 0.75}, "to_add_for_a_free_energy_eV": {"against": "0.2 bar of O₂", "100 °C": 0.38}}, {"charge": "−1", "starting_structures": "17, of which 9 trapped their charge on other atoms", "its_anions": [{"atom": "O", "its_metals_(and_how_many_O_each_has)": "In at 2.05 Å (4 O), In at 2.12 Å (6 O), In at 2.23 Å (5 O)", "Bader_charge_e": -1.1, "spin": 0.26}], "atoms_with_at_least_0.1_of_the_hole's_spin": [{"atom": "O", "its_metals_(and_how_many_O_each_has)": "Zn at 2.01 Å (4 O), In at 2.21 Å (5 O), In at 2.62 Å (6 O)", "Bader_charge_e": -0.92, "spin": 0.64, "is_the_defect's_own_atom": false}, {"atom": "O", "its_metals_(and_how_many_O_each_has)": "In at 2.05 Å (4 O), In at 2.12 Å (6 O), In at 2.23 Å (5 O)", "Bader_charge_e": -1.1, "spin": 0.26, "from_the_first_Å": 2.35, "is_the_defect's_own_atom": true}], "from_the_chosen_site_Å": 4.54, "film's_change": {"furthest_move": "In by 1.71 Å", "move_over_0.5_Å": "7 In, 2 Zn and 21 O", "bonds_broken": "13 In–O and 4 Zn–O", "bonds_made": "15 In–O and 3 Zn–O"}, "atoms_within_3.5_Å_xyz": "O 0.00 0.00 0.00; In -0.29 -1.73 -1.06; In -1.54 1.41 -0.37; In 0.01 -0.20 2.22; O 0.84 1.66 -1.44; O -1.31 1.36 1.79; O 2.22 -1.70 0.16; O -2.22 -0.98 -1.54; O 1.74 0.90 2.27; O -0.42 -2.95 0.60; In 3.14 -0.05 1.06; Zn 0.93 3.33 -0.32", "formation_energy_eV": {"r²SCAN": 0.38, "HSE06": 0.62, "DD-PBE0": 0.33, "HISS": 0.14, "HSE06, relaxed": 0.57}, "of_which_the_images'_correction_in_r²SCAN_eV": 0.02, "the_hole_as_it_relaxed_in_HSE06_directly,_with_that_method's_lengths_and_spins": {"its_anions": [{"atom": "O", "its_metals_(and_how_many_O_each_has)": "In at 2.04 Å (4 O), In at 2.10 Å (5 O), In at 2.18 Å (5 O)", "spin": 0.14}], "atoms_with_at_least_0.1_of_the_hole's_spin": [{"atom": "O", "its_metals_(and_how_many_O_each_has)": "Zn at 2.04 Å (4 O), In at 2.21 Å (5 O)", "spin": 0.79, "is_the_defect's_own_atom": false}, {"atom": "O", "its_metals_(and_how_many_O_each_has)": "In at 2.04 Å (4 O), In at 2.10 Å (5 O), In at 2.18 Å (5 O)", "spin": 0.14, "from_the_first_Å": 2.44, "is_the_defect's_own_atom": true}], "from_the_chosen_site_Å": 4.58, "from_the_other_charges'_forms_Å": {"0": 3.5, "−2": 0.3}, "film's_change": {"furthest_move": "In by 1.85 Å", "move_over_0.5_Å": "10 In, 2 Zn and 23 O", "bonds_broken": "18 In–O and 4 Zn–O", "bonds_made": "16 In–O and 3 Zn–O"}, "formation_energy_eV": {"HSE06, relaxed": 0.56}}}, {"charge": "−2", "starting_structures": "39", "it_is": "an oxide ion", "its_anions": [{"atom": "O", "its_metals_(and_how_many_O_each_has)": "In at 2.01 Å (4 O), In at 2.09 Å (6 O), In at 2.09 Å (5 O)", "Bader_charge_e": -1.25}], "from_the_chosen_site_Å": 4.78, "film's_change": {"furthest_move": "In by 1.88 Å", "move_over_0.5_Å": "7 In, 2 Zn and 23 O", "bonds_broken": "15 In–O and 4 Zn–O", "bonds_made": "14 In–O and 3 Zn–O"}, "atoms_within_3.5_Å_xyz": "O 0.00 0.00 0.00; In -0.28 -1.60 -1.19; In -1.17 1.64 -0.56; In 0.19 0.06 2.08; O -1.08 1.68 1.62; O 0.86 1.98 -1.79; O 2.44 -1.45 0.01; O -2.09 -0.72 -1.79; O -0.24 -2.93 0.37; O 1.93 1.14 2.07; O -2.88 -1.37 0.94; In 3.34 0.22 0.85", "its_own_atoms'_wavenumbers_cm⁻¹": [660, 506, 257], "formation_energy_eV": {"r²SCAN": -0.22, "HSE06": -0.33, "DD-PBE0": -0.91, "HISS": -1.35, "HSE06, relaxed": -0.43}, "of_which_the_images'_correction_in_r²SCAN_eV": 0.22, "to_add_for_a_free_energy_eV": {"against": "0.2 bar of O₂"}}], "between_the_charges'_forms_in_r²SCAN_Å": {"0 and −1": 3.5, "0 and −2": 3.6, "−1 and −2": 0.4}, "levels_from_the_conduction_edge_eV": {"(0/−2)": {"r²SCAN": -0.39, "HSE06": -0.53, "DD-PBE0": -0.81, "HISS": -0.96, "HSE06, relaxed": -0.59}, "(0/−1)": {"r²SCAN": -0.16, "HSE06": -0.1, "DD-PBE0": -0.38, "HISS": -0.43, "HSE06, relaxed": -0.18}, "(−1/−2)": {"r²SCAN": -0.61, "HSE06": -0.96, "DD-PBE0": -1.23, "HISS": -1.48, "HSE06, relaxed": -0.99}}, "those_levels_over_the_valence_edge_eV": {"(0/−2)": {"r²SCAN": 0.56, "HSE06": 1.38, "DD-PBE0": 1.73, "HISS": 1.84, "HSE06, relaxed": 1.41}, "(0/−1)": {"r²SCAN": 0.78, "HSE06": 1.81, "DD-PBE0": 2.16, "HISS": 2.37, "HSE06, relaxed": 1.82}, "(−1/−2)": {"r²SCAN": 0.34, "HSE06": 0.95, "DD-PBE0": 1.3, "HISS": 1.32, "HSE06, relaxed": 1.01}}, "correlation_energy_U,_the_second_electron's_level_less_the_first's_eV": {"r²SCAN": -0.44, "HSE06": -0.86, "DD-PBE0": -0.85, "HISS": -1.06, "HSE06, relaxed": -0.81}, "stablest_of_these_charges_at_the_conduction_edge,_before_any_hop": {"r²SCAN": "−2", "HSE06": "−2", "DD-PBE0": "−2", "HISS": "−2", "HSE06, relaxed": "−2"}, "those_methods_agree_on_it": true, "notes": ["At charge −2, this is the form into which it settled while its hops were searched, 0.58 eV under the first search's lowest in r²SCAN.", "At charge 0, the film doesn't go back once the defect is undone, but in r²SCAN stays 0.20 eV over where it began.", "At charge −1, r²SCAN's search also reached a form that is 0.19 eV lower, but isn't counted, as it traps its charge on other atoms."], "note_on_the_runs": "A run of rough relaxations has up to four, with the time of all and the steps of the longest.", "run_times": ["rough r²SCAN relaxations of a search, in our DFT code, 53 runs (174 to 175 atoms): 150 to 1,864 s each on 4 vCPUs (AMD EPYC, AMD EPYC 9755, Intel Xeon).", "relaxations with a learned potential, and not DFT, 2 runs (175 atoms): 9 to 11 s each on one shared H100.", "r²SCAN relaxation and single point, in our DFT code, 9 runs (174 to 175 atoms): 207 to 654 s each on 8 vCPUs (AMD EPYC, AMD EPYC 9755, Intel Xeon 6975P-C).", "single points in HSE06, DD-PBE0, HISS, with the search for lower states, in our DFT code, 6 runs (174 to 175 atoms): 39 to 109 s each on one H100.", "HSE06 relaxation and single point, in our DFT code, 8 runs (174 to 175 atoms): 23 to 78 s each on one H100.", "r²SCAN force constants by finite differences, in our DFT code, 4 runs (174 to 175 atoms): 181 to 522 s each on 8 vCPUs (AMD EPYC, AMD EPYC 9755).", "the molecule O₂ in each method, in our DFT code (2 atoms): 76 s on one H200.", "rough r²SCAN relaxations of a search, in our DFT code (174 atoms): 53 s on 8 vCPUs (AMD EPYC).", "single points in r²SCAN, HSE06, DD-PBE0, HISS, with the search for lower states, in our DFT code (174 atoms): 148 s on one H100.", "single points in HSE06, with the search for lower states, in our DFT code (174 atoms): 44 s on one H100."]}